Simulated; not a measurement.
{"formula": "BaCaPtAl", "space_group": "R3m", "property": "optical response and colour of a metal", "method": {"name": "r²SCAN+rVV10", "program": "dft", "known_error": "In our tests on 21 metals, its reflectance near 633 nm missed the measured one by 4 percentage points in the median, but by 19 to 28 in copper, TiN and AuAl₂, and in an earlier test by 38 in VN."}, "notes": ["The spectrum is that of independent particles, without local fields or spin–orbit coupling. The free electrons' damping isn't calculated, but taken as 0.1 eV. The transitions between bands are smeared by 0.1 eV, and their lifetimes, which would smooth peaks and dips, are left out.", "A reflectance is a flat surface's at normal incidence, and the colour is that of its mirror reflection in daylight. They and ε are means over polarisations. The film is free-standing and has that mean ε, and the sunlight is AM1.5G. The sphere is far smaller than the wavelength, and a value for a range is a mean over photon energy.", "These are the figures of the magnetic order that is given, and can change much with that order. The plasma energy and colour can be far off if the moments are false. Local fields would change ε most for light polarised perpendicular to its layers.", "The lowest plasmon is taken as the first energy at which ε₁ rises through zero with an ε₂ under 2, or under 5 if that zero is sharp. The strongest peak of energy loss can lie far higher."], "caution": "The crystal's structure or ground state is in some doubt; see the notes after the results.", "values": {"unscreened_plasma_energy_of_free_electrons_eV": 3.2, "least_unscreened_plasma_energy_over_polarisations_eV": 1.87, "polarisation_of_plasmon_and_onset": "across c", "lowest_plasmon_eV": 6.76, "interband_onset_eV": null, "reflectance_percent": {"450 nm": 53, "550 nm": 56, "633 nm": 63, "650 nm": 64}, "permittivity_at_633_nm": {"ε1": -8.7, "ε2": 9.1}, "interband_ε2": {"0.5 eV": 59, "0.75 eV": 43, "1 eV": 23, "1.25 eV": 21, "1.5 eV": 16, "2 eV": 8.2, "3 eV": 2.8, "5 eV": 3.6}, "plasmonic_quality_−ε1/ε2_at_633_nm": 0.95, "colour_CIELAB": {"L*": 80, "a*": 1, "b*": 5, "C*": 5}, "sunlight_absorbed_by_an_opaque_piece_percent": 39, "daylight_through_a_10_nm_film_percent": 46, "width_of_hyperbolic_range_eV": 0.0, "absorption_of_a_small_sphere_in_water_um2_per_um3": {"400 to 700 nm": 43, "700 to 1350 nm": 7.3}, "mean_interband_ε2_from_800_to_2500_nm": 30}, "structure": {"cell": {"a": 4.311, "c": 24.365}, "sites": [["Ba", "3a", 0, 0, 0], ["Ca", "3a", 0, 0, 0.1772], ["Pt", "3a", 0, 0, 0.4339], ["Al", "3a", 0, 0, 0.7647]], "relaxed_in": "r²SCAN+rVV10", "starting_structure": "a calculated one from the Alexandria database"}, "ground_state": {"method": "r²SCAN+rVV10", "program": "dft", "energy_above_hull_meV_per_atom": 106, "magnetic_order": "ferromagnetic", "kind_of_order_is_decided_in_this_method": false}, "notes_on_the_results": {"notes": ["The free electrons' plasma energy is 3.20 eV (3.7 across c and 1.9 along c). The plasmon is given for light polarised across c, where the crystal conducts best. That polarisation's ε₁ first rises through zero at 3.41 eV, but with an ε₂ of 3.0 that is too damped to count as a plasmon. With such a loss a zero counts only if its width is under a fifth of its energy, and this one's width is 1.11 eV. The lowest zero that is sharp, or has little loss, is the plasmon at 6.76 eV. By axis, the lowest plasmons are: 6.76 eV (a zero at 3.41 eV is too damped) across c and none under 8 eV (a zero at 0.30 eV is too damped) along c.", "Up to 8 eV, the mean ε₂ of the transitions between bands has a local peak of 4.5 at 3.8 eV. For light polarised across c, the ε₂ of the transitions between bands is already over 1 at 0.3 eV, the lowest energy that is looked at, so no onset is given. A clear window, in which it stays under 1 just above the plasmon, is looked for only where the plasmon lies under 5 eV.", "At 633 nm, by axis, ε is −11 + 11i across c and −3.2 + 6.1i along c. Depending on the polarisation, it reflects 70% across c and 49% along c, a contrast of 22 points by the unrounded values.", "Between 0.5 and 5 eV, a small sphere of it in water absorbs with its most prominent peak at 3.03 eV, where its cross-section for each volume is 97 μm² per μm³ and ε is −3.1 + 2.4i for the polarisation that absorbs most. The sphere's plasmon needs ε₁ near −3.5 and a small ε₂.", "From 4.38 eV to 5.67 eV, ε₁ is negative for one polarisation and positive for another, and that is the widest of several such stretches. But to count as hyperbolic it has to be larger in size than ε₂ in both, and no such range is 0.05 eV wide. Within that stretch it comes nearest at 4.81 eV, where ε is −1.2 + 4.2i across c and 1.3 + 4.7i along c.", "The remaining notes are on the crystal's structure and ground state.", "The magnetic order is undecided, since no order with opposed spins was tried. DFT often gives a metal weak moments that the real one lacks, so this one's may not be real."]}, "run_times": {"this_property": ["r²SCAN+rVV10 single point with independent-particle optics (4 atoms, 2,048 k-points, 73 bands, k·p interpolation between the k-points, spin-polarised): 45 s on 16 vCPUs (AMD EPYC)."]}}